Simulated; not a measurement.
{"formula": "Cu2Au2In", "space_group": "C2/m", "property": "orbital make-up of the electronic states", "method": {"name": "r²SCAN, with Löwdin's projections of the states", "program": "our DFT code", "known_error": "In our tests on 61 crystals, our DFT code and VASP agreed within 0.05 eV on a centre and 1 point on a share nine times in ten, but another choice of orbitals often changes a share by 10 to 60% of itself, and typically moves a centre by 0.1 eV, or by 0.3 for an early metal's d and 0.7 for a metal's p."}, "notes": ["Our DFT code projects the states on free atoms' orbitals, made orthogonal by Löwdin's method, and our own script averages over energy, so counts and shares are approximate.", "A shell's centre is the mean energy of the middle 80% of its filled states, over all its element's atoms, and its marks are the means around their 10% and 90% points. Its count includes its share of the bonds, so a formally empty shell has one too.", "Energies are from the Fermi level, and states are counted down to −12 eV, or −17 for In 5s and In 5p. A shell may have gaps between its marks, so its centre is a mean and needn't be a level. Weight in a distant band can pull a mark far out, and the centre too.", "Densities of states are of both spins, and are converged to about 5%, except beside narrow peaks and in dips. Those at the Fermi level are averaged over about 0.1 eV, so beside a steep edge they take in its tail.", "The rest of the states lies in shells that aren't named, such as most elements' outer s, or in no orbital, as between the atoms. Most metals' empty p shells aren't projected on, so their neighbours' counts and shares take in part of that weight.", "These states are calculated without spin–orbit coupling, which would split Au 5d and In 5p."], "values": {"filled_shells": {"Cu 3d": {"electrons_per_atom": 9.8, "centre_eV": -2.74, "lower_mark_eV": -4.2, "upper_mark_eV": -2.0}, "Au 5d": {"electrons_per_atom": 9.7, "centre_eV": -5.05, "lower_mark_eV": -6.4, "upper_mark_eV": -2.9}, "In 5s": {"electrons_per_atom": 1.3, "centre_eV": -6.4, "lower_mark_eV": -9.3, "upper_mark_eV": -1.0}, "In 5p": {"electrons_per_atom": 2.6, "centre_eV": -4.08, "lower_mark_eV": -7.5, "upper_mark_eV": -0.6}}, "states_at_the_fermi_level_per_eV_per_atom": 0.29, "mean_states_per_eV_per_atom_in_ranges_from_the_fermi_level": {"−1.5 to 0 eV": 0.34, "−0.3 to 0 eV": 0.31, "0 to 0.3 eV": 0.27, "0 to 1.5 eV": 0.25}, "shares_at_the_fermi_level_percent": {"In 5p": 29, "Cu 3d": 13, "Au 5d": 10, "In 5s": 9, "the rest": 38}, "states_at_the_fermi_level_per_eV_per_atom_of_its_element": {"Cu 3d": 0.098, "Au 5d": 0.075, "In 5s": 0.13, "In 5p": 0.42}}, "structure": {"cell": {"a": 9.003, "b": 3.996, "c": 6.239, "beta": 134.88}, "sites": [["Cu", "4i", 0.4012, 0, 0.2123], ["Au", "4i", 0.2018, 0, 0.6188], ["In", "2a", 0, 0, 0]], "relaxed_in": "r²SCAN", "starting_structure": "a calculated one from the Alexandria database"}, "ground_state": {"method": "r²SCAN", "program": "our DFT code", "energy_above_hull_meV_per_atom": 65, "magnetic_order": "none"}, "notes_on_the_results": {"notes": ["Within 1.5 eV of the Fermi level the density of states, per eV and atom and averaged over about 0.1 eV, is highest (0.42) at the lower end of that range. Within 1.5 eV of the Fermi level it is lowest (0.23) at +0.75 eV."]}, "run_times": {"this_property": ["Our DFT code, r²SCAN single point with density of states (5 atoms, 11×11×11 k-mesh, 19×19×19 k-mesh for the density of states): 39 s on 16 vCPUs (AMD EPYC)."]}}